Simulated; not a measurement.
{"formula": "Ca4MgSi2N6", "space_group": "Fddd", "property": "point defect", "of": {"defect": "Nd on Ca's site", "site": ["Ca", "16g", 0.125, 0.125, 0.2876]}, "method": {"name": "r²SCAN supercell at one k-point, searched from several starting structures in PBEsol, corrected for its size, and set against HSE06's band edges, with the 4f electrons of Nd held in the core, as many as Nd³⁺ has", "program": "VASP 6.6.1, with our DFT code for the band edges and the permittivity, and pydefect 0.10.1 for the correction", "known_error": "This sort of defect wasn't checked systematically, but donors' levels deeper than 0.1 eV were 0.4 eV from measured ones on average, and anion vacancies' 0.6 eV; any level at which the 4f shell of Nd gains or loses an electron is missing, and so is any charge that needs one; formation energies were 0.5 eV off for Schottky and Frenkel pairs, nearly all in halides, and a like calculation of neutral oxygen vacancies was 0.8 eV off."}, "notes": ["The 4f electrons of Nd are held in the core, so any band edge, level or trapping that they would bring is left out.", "The remaining notes are on the crystal's structure and ground state.", "The gap in r²SCAN is typically 20 to 30% too narrow, by our tests."], "caution": "Some of these results are doubtful; see the notes after them.", "structure": {"origin_choice": 2, "cell": {"a": 7.559, "b": 9.624, "c": 19.273}, "sites": [["Ca", "16g", 0.125, 0.125, 0.2876], ["Ca", "16g", 0.125, 0.125, 0.4729], ["Mg", "8a", 0.125, 0.125, 0.125], ["Si", "16e", 0.4682, 0.125, 0.125], ["N", "16f", 0.125, 0.4852, 0.125], ["N", "32h", 0.0884, 0.371, 0.4481]], "relaxed_in": "r²SCAN", "starting_structure": "a guess, made by putting other elements into another crystal's structure, and relaxing or resizing it with learned potentials"}, "values": {"host_band_gap_eV": 3.65, "stable_charges": [1, 0], "further_charges_may_be_stable": true, "transition_levels": [{"charges": "+1/0", "above_valence_band_eV": null, "below_conduction_band_eV": null}], "formation_energy_with_fermi_level_at_valence_band_top_eV": {"+1": -1.71, "0": null, "-1": 5.22, "-2": 8.91, "-3": 12.94}, "formation_energy_with_fermi_level_in_mid_gap_eV": 0.11, "growth_for_these_energies": {"favours_the_defect": "most", "chemical_potentials_from_elements_at_0_K_eV": {"Nd": -0.95, "Ca": -0.52}, "in_equilibrium_with": ["solid CaSiN₂ from our own calculations", "solid NdN from the Materials Project", "solid MgSiN₂ from the Materials Project", "solid Nd₂MgSi₂ from the Materials Project"]}, "unpaired_electrons_outside_4f_shells": {"+1": 0, "0": 1}}, "ground_state": {"method": "r²SCAN", "program": "our DFT code", "energy_above_hull_meV_per_atom": 0, "magnetic_order": "none"}, "notes_on_the_results": {"notes": ["Charges from +1 to −3 were calculated, in a supercell of 78 atoms whose images lie 9.6 Å apart. There, at one mean-value k-point, away from Γ, VASP relaxed 21 defect structures with PBEsol, and then, with r²SCAN, the best at each charge that the defect held. A relaxation stops, often at its first step in the second functional, once it is predicted to gain under 4 meV more in the first or 8 meV in the second, and that gain is counted. One that runs out of steps may have up to 50 meV left. The size correction (after Kumagai and Oba) uses a static permittivity of 13 to 35 by axis. Of two sites it is on the one that is lowest at a charge of +1, by 0.11 eV in PBEsol. Its other charges were started only there, and on another site its levels may differ.", "Aligned by the mean electrostatic potential, HSE06's valence-band top lies 0.52 eV below r²SCAN's, and its conduction-band bottom 0.07 eV above r²SCAN's, whose gap is 3.05 eV with the supercell's settings. Unless it is said below, a deep level stays put while those edges move, so its depth changes by that edge's shift.", "It isn't known whether the defect can turn negative.", "At a charge of +1, it has 6 N at 2.34 to 2.70 Å, where Ca had 6 N at 2.36 to 2.74 Å. At a charge of 0 the defect has the localised electron. 42% of its orbital is on one Nd, with 16% on one Ca nearby. The Nd's 6 bonds to N, of 2.34 to 2.70 Å, change by between −0.01 and +0.10 Å. Farther out, two Ca at 3.39 to 3.62 Å move most, by 0.12 to 0.15 Å.", "The following capture's numbers are only for information, and aren't settled, since the energy of one of its two charges isn't. At a charge of 0 the defect can capture a hole from the valence-band top, which frees 3.10 eV. The atoms then move, by 1.9 amu^½ Å in mass-weighted distance, and give 0.63 eV to phonons, so the emission peaks at 2.48 eV. Of that relaxation, 0.29 eV is the correction for the cell's size, mostly for the ions' polarisation beyond it. The motion and its forces are only those within the cell. By the forces that set off that motion, the phonons' mean energy is 66 meV, and so the Huang–Rhys factor is 9.4. That makes the band 0.48 eV wide at half its height in the cold, and 0.52 eV at 300 K. The two states' parabolas cross 2.5 eV up, which is the classical barrier to capture without light. Any error in HSE06's gap passes into these energies.", "At a charge of 0 the electron is loosely trapped. In our tests such ones came out up to 1.1 eV deeper than in HSE06, so that charge's energy and levels aren't settled.", "These numbers aren't settled, and are only for information. With the Fermi level at the valence-band top, the formation energy came out at 1.39 eV at a charge of 0. A localised carrier's energy is from an orbital of the distorted cell without it, and moves with its band edge from r²SCAN to HSE06. Counted from the valence-band top, the runs put the level (+1/0) at 3.10 eV.", "N₂ is taken as no richer than at 1000 K and 1 bar, and all else is at 0 K. With the Fermi level less than 1.71 eV above the valence-band top its energy is below zero, so it would form until it had pushed the Fermi level back.", "Only the nearest neighbours are listed, so longer bonds may be left out. HSE06 often makes so wide a gap too narrow, by a few tenths of an eV or, in the widest, by over 2 eV, so levels may lie further from one edge or both than is given, and one just inside the true gap may be missed. The edges' error also passes into the formation energies of charged states, and of those with a shallow or localised carrier."]}, "run_times": {"this_property": ["Our DFT code, r²SCAN single point (26 atoms, 32 k-points): 11 s on 4 vCPUs (AMD EPYC).", "Our DFT code, HSE06 single point with band energies (26 atoms, 3×3×3 k-mesh, bands at 4 k-points): 97 s on 16 vCPUs (AMD EPYC).", "Our DFT code, r²SCAN single point with band energies (26 atoms, 63 k-points, bands at 4 k-points): 18 s on 4 vCPUs (AMD EPYC).", "Our DFT code, r²SCAN DFPT Γ-point phonons, permittivity and Born charges with their ground state (26 atoms, 32 k-points, further k-points of its own for the field's response): 43 s on 16 vCPUs (AMD EPYC).", "pydefect, finite-size charge corrections, 32 runs: 2 to 3 s each on 4 vCPUs (AMD EPYC), summing to 91 s.", "Its runs, timed or not, include those on the perfect crystal, and any on an element, but not those behind its hull of competing phases."]}}